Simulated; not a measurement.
{"step": "CNH2* → NH2* + C*", "face": "Mo(110)", "about": "Part of a network of reactions for the thermal atomic layer deposition of Mo on itself. The slab was cut from the crystal at rev-vdW-DF2's lattice (a = 3.149 Å), and is 6.7 Å thick, with its lowest 50% of atoms held. In rev-vdW-DF2's tests of this slab with Cl, CO and an adatom, a finer k-mesh than the energies' moved an energy of adsorption by up to 0.03 eV (1.5%), a wider cell (where the site was the same) by 0.02 eV (0.8%), and more held layers by 0.02 eV (0.9%), where the percentages are of those energies' mean size. ", "method": "Plane-wave PAW DFT in our DFT code. rev-vdW-DF2 made the structures and vibrations, from starts that learned potentials proposed, and r²SCAN+rVV10, optB88-vdW and RPBE are single points on those structures. optB88-vdW is close kin to rev-vdW-DF2, so their agreement shows little, and RPBE has no dispersion, so it binds large fragments too weakly. A star marks what is adsorbed. Each fragment is alone in its cell on a clean face, where a film that grows is crowded and rough. Energies are electronic, with no zero-point energy unless they say so. The slab is Mo64, with its lowest 32 atoms held, in a cell of 1.12 nm² by 22.5 Å, with a dipole correction. Its k-mesh is 2×2 shifted for structures and 3×3 for energies, which are extrapolated from a Gaussian smearing of 0.2 eV. Each energy had a search for lower electronic states. rev-vdW-DF2's also tested for a magnet, and the other methods have spin only where it found one. Wavenumbers are with the slab held still, so by the reduced mass the stretch of a bond to one of its atoms is too low, by up to about half where that atom is much the lighter. Reactants and products are each at their lowest found, and apart, from runs that aren't among those timed here. Atoms count as bonded within 1.22 times the sum of their covalent radii plus 0.1 Å, and hollows of different stacking aren't told apart.", "search": "The learned potential PET-MAD began 18 scans and 40 guesses with the bonds half made, and refined the lowest, which it also tried at 24 other places. DFT tried 3 of the lowest paths, and a lower one may exist. Moves between sites and conformers are taken to be faster than the step. One calculator jumped between all these structures, which is the likely cause of any warning on its trajectory's energy.", "known_errors": ["Against 15 barriers of small molecules on Ru, Rh, Ir and NiAl, derived from measurements (three are those of functionals that match molecular beams, one of them RPBE), the mean absolute error was 0.41 eV (46% of the mean size) in rev-vdW-DF2, 0.50 (55%) in r²SCAN+rVV10, 0.35 (39%) in optB88-vdW and 0.16 (18%) in RPBE. On average rev-vdW-DF2 put the 7 from the gas 0.56 eV (77%) too low, the 5 splittings on the surface 0.29 eV (31%) too low and the 3 recombinations 0.28 eV (22%) too high. In rev-vdW-DF2, 29 differences between them of over 0.2 eV (0.87 on average) were 58% off, and 86% had the right sign. So rev-vdW-DF2 missed our pass mark (0.2 eV and 25%, with differences under 50% off and 85% right in sign). RPBE met it. Trends between faces are barely tested. No measured case had a halogen, a precursor or a large ligand, or was on Mo or a silicide.", "A random 162 steps were searched again on PET-MAD alone, about three times as hard and from another seed. In rev-vdW-DF2 its top was over 0.1 eV lower (about 14% of a typical barrier) in 24, and that much higher in 11. Only 10 of the lower ones were converged saddles that lead to the products, and those were at most 0.5 eV lower.", "As a test of the program alone, VASP made r²SCAN+rVV10 single points on the same structures for 1099 steps of smaller fragments without spin. Its barriers differed from our DFT code's by a mean 0.004 eV (0.6% of their mean size), and by at most 0.03."], "outcome": "The top is a saddle that was converged on DFT's forces, with a negative curvature along its mode. DFT relaxations from its two sides gave the structures before and after it. Those could stop at 0.05 eV/Å, so either may be a shelf and no true minimum.", "top_above_the_reactants_eV": {"rev-vdW-DF2": 1.04, "r²SCAN+rVV10": 1.1, "optB88-vdW": 1.03, "RPBE": 1.08, "range": "0.07 eV, 7% of their mean size (0.07 eV without RPBE)"}, "reaction_energy_eV": {"rev-vdW-DF2": -0.8, "r²SCAN+rVV10": -0.89, "optB88-vdW": -0.79, "RPBE": -0.63, "range": "0.26 eV, 33% of their mean size (0.10 eV without RPBE)", "signs": "agree"}, "rates": {"about": "By transition-state theory, at kT/h over the highest in free energy of the top and the two sides, with no tunnelling, diffusion or count of equivalent paths. Where two fragments meet, a constant is per site, and is to be multiplied by both coverages. The adsorbate's atoms vibrate harmonically on a rigid slab, with imaginary modes and those under 50 cm⁻¹ raised to that, which understates the entropy of what is loosely bound.", "°C": [200, 300, 400], "forward": {"rev-vdW-DF2_zero_point_change_to_the_top_eV": -0.1, "rev-vdW-DF2_prefactor_over_the_top_at_300_°C_per_s": "1.3e+13", "log10_rate_constant_per_s": {"rev-vdW-DF2": [3.0, 4.8, 6.1], "r²SCAN+rVV10": [2.4, 4.3, 5.7], "optB88-vdW": [3.2, 5.0, 6.3], "RPBE": [2.6, 4.5, 5.9], "range": [0.8, 0.7, 0.6], "range_without_RPBE": [0.8, 0.7, 0.6]}}, "backward": {"rev-vdW-DF2_zero_point_change_to_the_top_eV": -0.04, "rev-vdW-DF2_prefactor_over_the_top_at_300_°C_per_s": "1.0e+13", "log10_rate_constant_per_s": {"rev-vdW-DF2": [-6.2, -2.8, -0.4], "r²SCAN+rVV10": [-7.8, -4.1, -1.5], "optB88-vdW": [-6.0, -2.6, -0.2], "RPBE": [-4.8, -1.6, 0.6], "range": [3.0, 2.5, 2.1], "range_without_RPBE": [1.8, 1.5, 1.3]}}}, "in_rev-vdW-DF2": {"apart": {"CNH2*": "C to 3 Mo; N to 1 Mo", "C*": "C to 5 Mo", "NH2*": "N to 2 Mo"}, "along_the_path": {"before": {"eV_against_the_top_on_the_structures_mesh": -1.0, "parting_C1–N2_Å": 1.42, "bonded": "C to 3 Mo; N to 1 Mo"}, "top": {"eV_against_the_top_on_the_structures_mesh": 0.0, "parting_C1–N2_Å": 2.08, "bonded": "C to 4 Mo; N to 1 Mo"}, "after": {"eV_against_the_top_on_the_structures_mesh": -1.86, "parting_C1–N2_Å": 3.58, "bonded": "C to 4 Mo; N to 2 Mo"}}, "at_the_top": {"bonds_to_the_slab_Å": {"C1–Mo(s)": [2.02, 2.02, 2.28, 2.29], "N2–Mo(s)": [2.09]}, "own_bonds_Å": {"N2–H3": 1.02, "N2–H4": 1.02}, "bader_charge_e": -1.27, "bader_charges_e": {"C1": -1.0, "N2": -1.01, "H3": 0.37, "H4": 0.37}, "work_function_eV": {"clean": 4.84, "with_it": 4.51}, "d_band_centre_of_the_bonded_atoms_when_clean_eV": -0.21, "largest_move_of_a_slab_atom_Å": 0.24, "wavenumbers_cm-1": "435i 142 254 399 423 456 586 625 643 1476 3377 3489", "structure_Å": "C1 0.00 0.00 0.88; N2 -1.32 0.92 2.20; H3 -1.70 0.16 2.76; H4 -0.71 1.51 2.76; Mo(s) -1.05 -1.48 0.00; Mo(s) -1.79 1.26 0.19; Mo(s) 1.74 -1.23 0.06; Mo(s) 1.04 1.49 0.00"}}, "run_times": ["a search for a fragment's poses with the learned potential PET-MAD (68 atoms): 71 s on 16 vCPUs (AMD EPYC).", "a search for a step's saddles with the learned potential PET-MAD (68 atoms): 480 s on 16 vCPUs (AMD EPYC).", "rev-vdW-DF2 search for a saddle and its ends in our DFT code, with the learned potential PET-MAD choosing the steps (68 atoms): 731 s on 16 vCPUs (AMD EPYC).", "rev-vdW-DF2 relaxation of a slab in our DFT code (64 atoms): 29 s on 16 vCPUs (AMD EPYC).", "rev-vdW-DF2 single point on a slab in our DFT code, with a search for lower electronic states, 3 runs (64 to 68 atoms): 19 to 242 s each on 16 vCPUs (AMD EPYC).", "r²SCAN+rVV10 single point on a slab in our DFT code, with a search for lower electronic states, 2 runs (64 to 68 atoms): 106 to 123 s each on 16 vCPUs (AMD EPYC).", "optB88-vdW single point on a slab in our DFT code, with a search for lower electronic states, 2 runs (64 to 68 atoms): 37 to 41 s each on 16 vCPUs (AMD EPYC).", "RPBE single point on a slab in our DFT code, with a search for lower electronic states, 2 runs (64 to 68 atoms): 32 to 34 s each on 16 vCPUs (AMD EPYC).", "rev-vdW-DF2 force constants of an adsorbate by finite differences in our DFT code (68 atoms): 252 s on 16 vCPUs (AMD EPYC)."]}